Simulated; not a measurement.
{"material": "amorphous Mo₆₀Y₂₄Ti₁₆", "nominal_atomic_percent": {"Mo": 60.0, "Ti": 16.0, "Y": 24.0}, "how_its_cells_were_made": "The learned potential PET-MAD-S 1.6 cooled 6 melts of about 100 atoms (starting temperature 1700 to 2100 K) at 13 to 16 K/ps, with its pressure corrected to DFT's, to 45% of their starting temperature, and then to 300 K in a few ps. VASP, in r²SCAN at one k-point, without spin, then relaxed each glass's atoms and volume at 0 K. So fast a quench leaves more disorder than a real glass has, and the composition may really crystallise or unmix.", "cell": "Number 4 of 6. One cell's values scatter about the glass's.", "atoms_in_the_cell": {"Mo": 60, "Ti": 16, "Y": 24}, "structure": {"method": "A learned potential's quench, relaxed in r²SCAN by VASP.", "cubic_cell_side_angstrom": 12.531, "positions_angstrom": {"Mo": [[7.41, 0.7, 0.37], [0.13, 6.65, 5.97], [6.67, 9.47, 2.23], [1.66, 4.22, 2.25], [6.71, 7.04, 2.14], [1.48, 12.37, 5.64], [11.95, 7.11, 8.44], [2.25, 12.32, 12.11], [4.35, 5.2, 0.93], [0.03, 7.83, 1.32], [12.39, 11.96, 7.56], [9.87, 0.03, 0.42], [11.07, 7.1, 3.57], [8.38, 3.01, 1.08], [5.15, 3.84, 4.53], [3.18, 11.75, 7.93], [9.57, 6.41, 7.82], [8.73, 4.12, 6.78], [9.27, 4.73, 2.75], [0.07, 3.45, 11.58], [7.19, 9.84, 9.81], [11.66, 4.33, 6.91], [2.45, 4.08, 11.79], [5.45, 11.17, 3.88], [12.33, 1.87, 9.24], [6.83, 6.34, 7.33], [11.97, 4.4, 4.11], [10.83, 4.38, 9.36], [2.71, 7.44, 5.34], [1.26, 11.82, 9.73], [12.52, 0.93, 11.98], [7.74, 8.75, 6.99], [1.92, 2.11, 0.86], [8.01, 10.22, 4.94], [1.28, 6.53, 3.46], [9.79, 5.64, 5.19], [1.15, 4.06, 8.91], [3.58, 3.47, 8.54], [4.35, 5.79, 6.53], [12.02, 0.34, 1.93], [6.18, 1.63, 2.57], [12.07, 5.46, 1.46], [7.22, 7.34, 9.62], [11.07, 8.43, 11.55], [3.82, 2.86, 2.45], [8.52, 7.75, 3.81], [3.42, 10.63, 5.22], [12.42, 1.99, 6.32], [10.13, 4.54, 12.19], [7.57, 1.76, 6.93], [9.64, 6.47, 10.58], [7.36, 10.8, 12.49], [9.63, 10.53, 11.26], [5.87, 3.76, 6.94], [1.95, 6.25, 7.88], [6.31, 4.4, 2.3], [9.52, 8.76, 9.21], [11.84, 9.89, 9.38], [7.81, 0.38, 4.91], [9.45, 1.42, 2.67]], "Ti": [[2.31, 6.43, 0.79], [7.71, 11.88, 2.65], [11.38, 2.85, 1.6], [11.03, 12.33, 10.1], [3.98, 5.86, 3.43], [10.1, 2.24, 11.19], [10.09, 1.98, 8.07], [10.28, 2.56, 5.01], [4.87, 1.46, 8.53], [0.55, 2.0, 3.71], [9.82, 6.8, 1.04], [2.41, 1.78, 10.44], [2.08, 1.46, 7.69], [6.97, 5.73, 4.76], [7.67, 3.01, 4.32], [8.21, 8.4, 12.1]], "Y": [[6.02, 11.34, 7.05], [2.11, 8.97, 10.74], [4.29, 5.78, 9.99], [5.22, 8.26, 12.1], [7.65, 3.95, 9.46], [4.82, 11.95, 1.06], [5.54, 8.37, 4.96], [5.06, 2.5, 11.98], [0.66, 9.55, 4.03], [0.29, 6.23, 11.02], [9.3, 11.47, 7.63], [9.98, 9.81, 2.07], [2.39, 12.31, 2.83], [4.48, 1.16, 5.28], [7.7, 0.43, 10.01], [10.94, 12.09, 4.68], [7.18, 5.43, 12.23], [3.45, 8.81, 2.37], [2.17, 4.06, 5.55], [4.66, 8.53, 8.15], [1.48, 9.36, 7.37], [4.68, 11.52, 10.44], [0.11, 10.54, 0.21], [10.64, 8.89, 6.14]]}}, "density": {"method": "The volume that VASP's r²SCAN gave after the learned potential's quench.", "known_error": "Against 31 measured amorphous metals it was 3% high on average, and its root-mean-square error in a change was 9%.", "g_per_cm3": 7.31}, "resistivity": {"method": "Calculated by the Kubo–Greenwood formula, in r²SCAN without spin, by our plane-wave PAW DFT code, at 500 eV on a shifted 3×3×3 mesh. The formula's delta function is broadened to a half-width of 0.1 eV at 1/e of its height. The conductivity is averaged over the axes. The structure is VASP's relaxed one, with no thermal motion, so the temperature enters only by the Fermi function. Spin–orbit coupling, localisation beyond the cell, and a real sample's impurities, voids and surfaces are left out.", "known_error": "It narrowly missed our bar on 93 measured amorphous metals with under 40% of Mn, Fe and Co. It was about 10% low on average, and the root-mean-square error of the logarithm was 26% (32% among films), against 53% for one constant. By a split made afterwards, the 71 that are based on transition metals give 21% against 28%, with 83% of clearly different pairs in the right order, where our bar is 85%. All ten that measure over 300 µΩ cm came out at 0.4 to 0.7 of that. Only one of the 93 held nitrogen, and none was a boride or phosphide of an early transition metal.", "at_300_k_microohm_cm": 152.0, "at_other_broadenings_microohm_cm": {"0.05 eV": 156.0, "0.2 eV": 149.0, "0.4 eV": 143.0}, "notes_on_the_results": {"cautions": ["Among the checked alloys that were calculated at 100 to 200 µΩ cm, one constant did as well as this method (22%), so a small difference from another such alloy may not be real."]}}, "density_of_states": {"method": "Our sums over the same levels, in r²SCAN without spin, by our plane-wave PAW DFT code, each broadened by exp(−x²/s²) with s = 0.15 eV, and counting both spins.", "known_error": "It wasn't checked against measurements. A measured Sommerfeld coefficient is larger than the bare one, by the electrons' coupling to vibrations and spins.", "at_the_fermi_level_per_ev_and_atom": 0.95}, "run_times": ["r²SCAN ground state and Kubo–Greenwood sums in our DFT code (100 atoms): 434 s on 16 vCPUs (AMD EPYC)."]}